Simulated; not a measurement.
{"material": "amorphous SiO₂/largely crystalline HfO₂ with an oxide layer of 75% Yb and 25% Ba", "family": "dipole layers between amorphous silica and largely crystalline hafnia", "design": {"dopant": "Ba", "codopant": "Yb", "share": 75}, "added_cations_1e14_per_cm2": {"Ba": 1.81, "Yb": 5.44}, "method": "Learned potentials made this structure. NEP89 quenched the two films, and PET-MAD relaxed them, and then, with every mass set to 25 u, melted the middle of the stack at 5000 K, held it at 3200 K for 4.5 ps, cooled it to 1400 K in 9 ps and then to 100 K, and relaxed it. r²SCAN in VASP at 420 eV (PAW, Γ point, dipole correction) then relaxed it for up to 12 steps, towards 0.12 eV/Å. Atoms tagged 0 stayed where the potentials put them, and those tagged 2 moved as one body. A threshold shift is the vacuum step of a blank, which is the same stack with a layer of HfO₂, less this stack's. The learned potential is poor for open 4f shells, so it melted Lu in place of Yb, and only the DFT relaxation tells the two apart. There Yb is trivalent, with its 4f electrons held in the core, so their levels are left out of the gap. Our DFT code has no PAW file of Eu, Gd or Yb with 4f in the core, so VASP calculated these cells. The undoped ones are our DFT code's.", "check_against_measurements": "This method missed its check: for six elements, differences between mean shifts were 0.32 V off, where 0.25 was allowed and predicting no change gives 0.44. That supports a large change's direction, and not its size. The other quantities are unchecked. No measured shift was compared for Ba. No measured shift was compared for Yb.", "limits": "There is no silicon channel, gate metal or fixed charge, and the layer was put at the interface by hand. The potentials have no explicit long-range electrostatics. PET-MAD's energies favour large dipoles more than r²SCAN's do, so it probably exaggerates differences between layers. The slab's free faces can set its gap. The melt's height is fixed by an assumed volume for each oxide, which the added thickness mostly repeats.", "note": "This is one small glass. Its step scatters from glass to glass by 0.6 to 1.2 V, depending on the layer, so only the mean of many is a prediction. A state's shares are of its weight inside VASP's PAW spheres, and another division would give other shares.", "zero_of_the_shifts": "The blank only adds HfO₂ to HfO₂, which should shift nothing, yet its vacuum step lies 0.26 ± 0.05 V from that of the stack with no layer, for an unknown cause. So the zero of these shifts is unsure by about that much, and those from the blank were mostly more negative than the measured ones.", "threshold_shift_of_all_cells_V": {"mean": -0.688, "standard_error": 0.084, "cells": 128, "mean_from_the_stack_with_no_layer": -0.423}, "r2SCAN": {"vacuum_step_hafnia_less_silica_eV": -1.72, "slab_gap_eV": 4.18, "highest_filled_state_shares": {"Si": 0.0, "O": 0.88, "Hf": 0.03, "Yb": 0.08, "Ba": 0.0}, "lowest_empty_state_shares": {"Si": 0.0, "O": 0.14, "Hf": 0.86, "Yb": 0.0, "Ba": 0.0}, "threshold_shift_V": 0.104, "largest_force_left_eV_per_angstrom": 0.227, "dopants": {"Ba": {"effective_coordination_number": 5.61, "oxygen_bond_angstrom": 2.719, "share_of_its_oxygens_on_Si": 0.45, "share_of_its_oxygens_on_Hf": 0.55}, "Yb": {"effective_coordination_number": 5.11, "oxygen_bond_angstrom": 2.187, "share_of_its_oxygens_on_Si": 0.39, "share_of_its_oxygens_on_Hf": 0.61}}, "Si_O_Si_bridges": 43, "oxygens_on_one_Si": 10, "O_O_bonds": 0}, "structure_from_the_learned_potentials": {"cell_angstrom": [10.5, 10.5, 29.0], "elements": "Si O Si O O O O O O Si O O O O Si Si O Si O Si O O O O Si O Si Si O O Si O O Si Si Si O O O Si O Si O O O Si Si Si Si O O O O O O O O O O O Si Si O O Si O O Si O O O O Hf O O O O O O O O O O O Hf Hf Hf O Hf O O O O O Hf Hf O O Hf O Hf O O O Hf O O O O Hf Hf O O Hf O O O O Hf Hf O O Hf Hf O O Hf O O Hf O O O Hf Hf O O O Hf O Hf O Hf O O O O Yb O Yb O Ba O O O Yb O O Ba Yb Yb O Yb", "tags": "1110101011001010111000011000011000001001101011011110011011100010000111001111212221121112122211122121222212112221222121112112111221111221122122221111111111111111111", "positions_angstrom": [[4.694, 3.941, 11.686], [1.874, 10.24, 11.868], [2.777, 8.944, 11.406], [9.895, 1.526, 6.058], [0.845, 4.815, 13.608], [2.95, 8.216, 5.336], [5.885, 2.951, 12.294], [3.954, 6.67, 8.76], [8.133, 1.643, 12.039], [0.927, 0.996, 11.44], [7.539, 0.433, 5.289], [5.524, 9.154, 5.261], [1.93, 7.566, 11.359], [8.316, 4.594, 7.701], [9.123, 1.176, 13.305], [4.426, 3.384, 8.584], [9.248, 6.215, 14.169], [7.196, 4.784, 8.896], [10.451, 0.7, 10.127], [0.412, 2.685, 6.601], [1.203, 8.597, 7.247], [1.874, 0.763, 8.225], [1.94, 2.366, 6.184], [7.267, 6.392, 9.294], [7.136, 7.908, 10.071], [10.326, 4.081, 6.036], [7.068, 9.426, 5.731], [8.041, 10.284, 8.33], [0.317, 2.795, 8.23], [5.582, 8.279, 9.878], [2.432, 4.206, 13.742], [9.375, 7.399, 7.281], [2.1, 6.208, 6.83], [9.219, 7.242, 5.664], [4.06, 9.236, 5.99], [2.875, 1.327, 7.035], [2.325, 2.803, 14.523], [3.12, 4.274, 8.255], [8.546, 5.795, 5.339], [7.468, 3.109, 11.775], [9.028, 10.133, 13.706], [1.636, 7.568, 6.057], [7.561, 7.65, 11.572], [5.764, 4.244, 8.23], [7.479, 3.83, 10.255], [0.169, 6.323, 13.313], [8.265, 1.59, 6.166], [4.272, 8.248, 8.995], [0.759, 6.903, 10.475], [3.216, 3.839, 12.347], [4.503, 3.294, 10.198], [0.289, 7.352, 5.131], [3.415, 0.221, 5.991], [10.339, 6.277, 11.676], [3.228, 9.139, 9.866], [9.588, 9.929, 7.995], [8.202, 4.11, 12.799], [5.289, 5.444, 12.012], [0.164, 1.477, 12.754], [7.849, 1.303, 7.745], [10.303, 8.498, 8.044], [2.657, 5.803, 8.305], [1.454, 5.892, 9.414], [7.112, 9.356, 7.363], [8.732, 4.411, 6.157], [4.313, 8.902, 7.542], [8.168, 8.371, 5.129], [0.932, 1.653, 9.195], [1.748, 2.134, 10.555], [10.465, 7.997, 9.584], [4.19, 2.051, 7.681], [7.878, 3.098, 5.665], [4.292, 10.222, 18.19], [0.658, 3.891, 16.673], [0.645, 8.524, 19.718], [7.62, 8.924, 16.131], [0.757, 4.269, 23.87], [4.357, 3.907, 16.532], [4.258, 4.269, 23.87], [0.758, 9.518, 23.87], [9.51, 1.86, 21.86], [5.757, 3.787, 18.936], [7.9, 4.207, 16.49], [7.758, 9.517, 23.869], [6.083, 7.617, 16.176], [4.244, 4.978, 18.162], [5.897, 7.497, 19.765], [4.26, 9.517, 23.87], [0.693, 9.819, 18.076], [6.009, 9.835, 22.05], [6.007, 1.862, 21.861], [9.51, 9.834, 22.049], [7.736, 8.496, 19.704], [6.02, 6.254, 17.842], [0.907, 4.817, 18.446], [2.508, 8.367, 23.441], [4.255, 7.077, 23.808], [9.518, 5.699, 18.27], [9.509, 3.118, 23.443], [0.487, 3.178, 19.636], [4.259, 5.702, 22.34], [7.761, 4.268, 23.87], [7.761, 7.076, 23.81], [4.26, 1.828, 23.817], [9.538, 7.279, 19.652], [2.508, 4.587, 22.052], [2.653, 9.1, 18.039], [4.063, 0.828, 16.518], [9.51, 4.582, 22.048], [6.009, 3.117, 23.443], [9.51, 8.367, 23.441], [6.374, 0.855, 18.067], [0.759, 7.076, 23.814], [4.26, 0.455, 22.344], [2.503, 7.113, 21.856], [4.396, 8.773, 20.002], [0.76, 1.827, 23.816], [4.235, 1.131, 19.829], [7.628, 4.792, 18.369], [7.831, 9.697, 18.078], [2.51, 1.865, 21.862], [9.496, 8.458, 17.873], [9.517, 1.755, 19.767], [2.509, 3.119, 23.445], [0.744, 0.642, 20.25], [9.416, 0.564, 18.155], [2.23, 2.008, 19.767], [6.01, 4.585, 22.052], [6.01, 7.11, 21.858], [6.244, 1.997, 19.69], [7.669, 5.976, 20.14], [1.897, 1.118, 18.034], [7.767, 0.697, 20.27], [7.76, 0.452, 22.343], [0.758, 5.704, 22.34], [8.088, 3.105, 19.362], [4.385, 6.037, 20.088], [7.759, 1.826, 23.812], [0.76, 0.455, 22.343], [0.722, 5.97, 20.202], [7.761, 5.702, 22.341], [9.512, 7.11, 21.858], [6.009, 8.368, 23.44], [2.51, 9.839, 22.053], [0.781, 7.674, 13.918], [4.426, 8.148, 15.403], [2.796, 3.609, 18.695], [9.573, 4.041, 15.145], [6.339, 6.575, 14.499], [2.656, 2.617, 16.553], [0.584, 9.698, 16.102], [2.654, 9.926, 14.668], [7.806, 9.406, 9.691], [8.872, 2.132, 14.599], [2.49, 6.08, 18.064], [7.456, 6.046, 12.809], [5.807, 8.83, 17.94], [3.196, 5.458, 14.372], [6.231, 2.332, 15.55], [2.56, 7.564, 19.711], [9.625, 8.68, 15.036], [3.843, 8.714, 12.568], [4.393, 6.882, 13.55]]}, "structure_after_r2SCAN": {"cell_angstrom": [10.5, 10.5, 29.0], "elements": "Si O Si O O O O O O Si O O O O Si Si O Si O Si O O O O Si O Si Si O O Si O O Si Si Si O O O Si O Si O O O Si Si Si Si O O O O O O O O O O O Si Si O O Si O O Si O O O O Hf O O O O O O O O O O O Hf Hf Hf O Hf O O O O O Hf Hf O O Hf O Hf O O O Hf O O O O Hf Hf O O Hf O O O O Hf Hf O O Hf Hf O O Hf O O Hf O O O Hf Hf O O O Hf O Hf O Hf O O O O Yb O Yb O Ba O O O Yb O O Ba Yb Yb O Yb", "tags": "1110101011001010111000011000011000001001101011011110011011100010000111001111212221121112122211122121222212112221222121112112111221111221122122221111111111111111111", "positions_angstrom": [[4.694, 3.963, 11.616], [1.761, 10.186, 11.808], [2.72, 8.94, 11.342], [9.895, 1.526, 6.058], [0.785, 4.822, 13.476], [2.95, 8.216, 5.336], [5.867, 2.99, 12.3], [3.954, 6.67, 8.76], [8.062, 1.601, 11.937], [0.85, 0.977, 11.417], [7.539, 0.433, 5.289], [5.524, 9.154, 5.261], [1.944, 7.51, 11.345], [8.316, 4.594, 7.701], [9.021, 1.084, 13.212], [4.426, 3.384, 8.584], [9.188, 6.211, 14.083], [7.189, 4.81, 8.883], [10.393, 0.716, 10.089], [0.412, 2.685, 6.601], [1.203, 8.597, 7.247], [1.874, 0.763, 8.225], [1.94, 2.366, 6.184], [7.256, 6.418, 9.292], [7.112, 7.947, 10.062], [10.326, 4.081, 6.036], [7.068, 9.426, 5.731], [8.041, 10.284, 8.33], [0.317, 2.795, 8.23], [5.559, 8.314, 9.869], [2.374, 4.249, 13.583], [9.375, 7.399, 7.281], [2.1, 6.208, 6.83], [9.219, 7.242, 5.664], [4.06, 9.236, 5.99], [2.875, 1.327, 7.035], [2.28, 2.805, 14.284], [3.12, 4.274, 8.255], [8.546, 5.795, 5.339], [7.449, 3.094, 11.748], [8.945, 10.028, 13.527], [1.636, 7.568, 6.057], [7.525, 7.698, 11.566], [5.764, 4.244, 8.23], [7.474, 3.88, 10.267], [0.116, 6.332, 13.244], [8.265, 1.59, 6.166], [4.252, 8.251, 8.984], [0.744, 6.892, 10.447], [3.183, 3.952, 12.188], [4.539, 3.221, 10.178], [0.289, 7.352, 5.131], [3.415, 0.221, 5.991], [10.27, 6.293, 11.613], [3.156, 9.124, 9.803], [9.588, 9.929, 7.995], [8.221, 4.053, 12.8], [5.312, 5.462, 11.88], [0.07, 1.452, 12.724], [7.849, 1.303, 7.745], [10.303, 8.498, 8.044], [2.657, 5.803, 8.305], [1.434, 5.88, 9.391], [7.112, 9.356, 7.363], [8.732, 4.411, 6.157], [4.313, 8.902, 7.542], [8.168, 8.371, 5.129], [0.923, 1.649, 9.188], [1.72, 2.106, 10.571], [10.478, 8.02, 9.583], [4.19, 2.051, 7.681], [7.878, 3.098, 5.665], [4.165, 10.236, 17.96], [0.539, 3.88, 16.438], [0.473, 8.553, 19.423], [7.452, 9.033, 15.896], [0.602, 4.337, 23.559], [4.222, 3.903, 16.3], [4.103, 4.337, 23.559], [0.603, 9.586, 23.56], [9.355, 1.928, 21.55], [5.61, 3.826, 18.666], [7.767, 4.189, 16.247], [7.603, 9.585, 23.559], [5.979, 7.674, 15.957], [4.1, 5.003, 17.886], [5.757, 7.525, 19.479], [4.104, 9.586, 23.559], [0.542, 9.878, 17.834], [5.854, 9.903, 21.74], [5.852, 1.93, 21.55], [9.354, 9.902, 21.739], [7.599, 8.523, 19.432], [5.887, 6.275, 17.572], [0.762, 4.84, 18.163], [2.352, 8.435, 23.13], [4.1, 7.145, 23.497], [9.368, 5.723, 17.99], [9.354, 3.186, 23.132], [0.337, 3.215, 19.35], [4.104, 5.77, 22.029], [7.605, 4.336, 23.56], [7.606, 7.144, 23.5], [4.105, 1.896, 23.506], [9.382, 7.308, 19.346], [2.353, 4.655, 21.741], [2.498, 9.158, 17.787], [3.917, 0.833, 16.313], [9.354, 4.65, 21.737], [5.854, 3.185, 23.133], [9.354, 8.435, 23.13], [6.214, 0.877, 17.808], [0.603, 7.144, 23.503], [4.105, 0.524, 22.034], [2.348, 7.181, 21.546], [4.248, 8.792, 19.724], [0.604, 1.895, 23.505], [4.084, 1.158, 19.566], [7.474, 4.815, 18.088], [7.682, 9.756, 17.838], [2.355, 1.933, 21.551], [9.329, 8.483, 17.565], [9.363, 1.813, 19.48], [2.353, 3.187, 23.134], [0.578, 0.691, 19.962], [9.267, 0.596, 17.901], [2.069, 2.049, 19.48], [5.855, 4.653, 21.741], [5.854, 7.179, 21.548], [6.094, 2.043, 19.4], [7.522, 6.013, 19.85], [1.715, 1.166, 17.769], [7.618, 0.744, 19.975], [7.605, 0.52, 22.032], [0.603, 5.772, 22.03], [7.927, 3.126, 19.056], [4.239, 6.076, 19.8], [7.603, 1.894, 23.502], [0.605, 0.523, 22.033], [0.572, 6.014, 19.909], [7.606, 5.77, 22.03], [9.357, 7.178, 21.548], [5.853, 8.436, 23.129], [2.354, 9.907, 21.742], [0.719, 7.68, 13.854], [4.313, 8.14, 15.208], [2.668, 3.646, 18.45], [9.434, 3.966, 14.909], [6.279, 6.613, 14.317], [2.523, 2.619, 16.317], [0.427, 9.765, 15.888], [2.514, 9.892, 14.536], [7.787, 9.439, 9.696], [8.719, 2.012, 14.51], [2.342, 6.095, 17.785], [7.446, 6.028, 12.689], [5.68, 8.853, 17.713], [3.121, 5.498, 14.243], [6.081, 2.287, 15.337], [2.401, 7.593, 19.402], [9.487, 8.628, 14.948], [3.836, 8.776, 12.462], [4.328, 6.893, 13.365]]}, "run_times": ["melt and quench of 2 cells with the learned potential PET-MAD, 64 runs (163 atoms): 3,443 to 9,035 s each on 4 vCPUs (AMD EPYC, Intel Xeon).", "r²SCAN relaxation in VASP, 128 runs (163 atoms): 1,469 to 5,126 s each on 16 vCPUs (AMD EPYC, Intel Xeon).", "HSE06 single point in VASP, 4 runs (163 atoms): 1,320 to 2,649 s each on 16 vCPUs (AMD EPYC, Intel Xeon)."]}